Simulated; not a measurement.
{"formula": "MgAg2Au2Ga", "space_group": "Pmc2_1", "property": "Mössbauer parameters", "of": {"nucleus": "197Au"}, "method": {"name": "r²SCAN", "program": "dft", "known_error": "Those of linear gold(I) were 11 to 38% too small, and those of square-planar gold(III) up to 1.9 mm/s off, most of all where the measured one is near zero."}, "notes": ["Spin–orbit coupling is left out, which can move the gradients at and beside Au. In our tests it moved some heavy elements' by next to nothing, and Bi's in Bi₂Se₃ by over half.", "The line was fitted to shifts from −1.47 to +2.45 mm/s, so one outside that range may be further off."], "values": {"sites": {"Au1": {"isomer_shift_mm_per_s": null, "quadrupole_splitting_mm_per_s": 0.96, "Vzz_1e21_V_per_m2": 8.47, "asymmetry": 0.67, "Vzz_axis": "at 89° to its shortest bond (to Ga)"}, "Au2": {"isomer_shift_mm_per_s": null, "quadrupole_splitting_mm_per_s": 1.5, "Vzz_1e21_V_per_m2": 14.1, "asymmetry": 0.07, "Vzz_axis": "along c (towards a neighbouring Ga)"}}}, "structure": {"cell": {"a": 4.589, "b": 7.884, "c": 5.831}, "sites": [["Mg", "2a", 0, 0.0041, 0], ["Ag", "2a", 0, 0.3374, 0.2597], ["Ag", "2b", 0.5, 0.4891, 0.0024], ["Au", "2a", 0, 0.3124, 0.7602], ["Au", "2b", 0.5, 0.1393, 0.2538], ["Ga", "2b", 0.5, 0.1856, 0.7231]], "relaxed_in": "r²SCAN", "starting_structure": "a calculated one from the Alexandria database"}, "ground_state": {"method": "r²SCAN", "program": "dft", "energy_above_hull_meV_per_atom": 55, "magnetic_order": "none"}, "notes_on_the_results": {"notes": ["The parameters are for atoms at rest. Velocities are for the γ ray of 77.3 keV. The splitting has the sign of eQVzz, for the ground level's tabulated quadrupole moment Q of +547 mb (Stone, IAEA, INDC(NDS)-0833, 2021). A site's number counts its element's sites in the structure's order.", "At Au1 the isomer shift comes out as +3.63 mm/s.", "At Au2 the isomer shift comes out as +4.26 mm/s.", "By Löwdin's projections in the DFT code, Au1's d orbitals hold 9.71 electrons, and dxy + dx²−y² − (dxz + dyz)/2 − dz² is −0.07, with z along the axis of Vzz; Au2's d orbitals hold 9.72 electrons, and dxy + dx²−y² − (dxz + dyz)/2 − dz² is +0.01, with z along the axis of Vzz. These counts move charge from anions to cations, so they compare only between sites with like neighbours, and to about 0.03 electron. A positive imbalance makes Vzz more positive, but uneven p orbitals, which aren't counted, often outweigh it.", "The isomer shift is against a source in Pt, from the density at the nucleus by a straight line that is fitted to the measured shifts of 12 sites. It misses those by nearly a fifth of their range, so the shift isn't given as a value."]}, "run_times": {"this_property": ["r²SCAN single point with electric field gradients (12 atoms, 864 k-points): 2.6 min on 4 vCPUs (Intel Xeon).", "r²SCAN single point with electric field gradients on a coarser k-mesh as a check (12 atoms, 420 k-points): 1.8 min on 4 vCPUs (Intel Xeon).", "r²SCAN single point (12 atoms, 420 k-points): 57 s on 4 vCPUs (AMD EPYC).", "Together these used 21 vCPU-minutes."]}}